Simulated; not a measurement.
{"formula": "AgAlCr4S8", "space_group": "F-43m", "property": "phonon spectrum", "method": {"name": "harmonic phonons by finite displacements in r²SCAN", "program": "The DFT code for the forces and phonopy 4.13 for the interpolation, with our own scripts for the force constants and sums", "known_error": "In our tests of r²SCAN on magnetic insulators, mostly with a U, the highest optical frequency at Γ, without any longitudinal shift, was typically 1% from the measured one and at worst 35% (17 crystals), and the entropy, which lacks the spins' part, up to 22% too low (4)."}, "notes": ["The force constants are from frozen waves at 4 distinct wavevectors, on a superlattice that is at least 14 Å across.", "Its magnetic state has less symmetry than its space group, as has any distortion that comes with it, which can split modes, and where it makes two kinds of one named point, the softer is listed.", "The LO–TO splitting is from Born charges and ε∞ found by perturbation theory with PBEsol+U, on the crystal as relaxed in PBEsol+U, with a U of 2.8 eV on Cr, so the longitudinal modes and the highest frequency are less sure than the rest.", "The optical frequencies at Γ are without the shift of the longitudinal modes.", "The sums over the modes are given whether or not the crystal survives to each temperature, and leave out anharmonicity, thermal expansion and the spins' part.", "An instability between the calculated wavevectors could be missed, as could a weak one to a uniform strain.", "The Debye temperature is that of a Debye spectrum with the same mean frequency, and can lie far from the usual one, which rests on the sound waves.", "The dispersion's lines are in the reciprocal axes of the conventional cell, and run from Γ up to the wave that doubles the primitive cell. A point with * is interpolated, which is least sure for the lowest branches, and can make a real mode imaginary. At ζ = 0 the longitudinal modes have their shift for that direction. The moments make some equivalent directions unlike. Each line is only one of those, and its indices don't say which.", "The remaining notes are on the crystal's structure and ground state.", "r²SCAN can choose the wrong magnetic order, or give one to a crystal that really has none."], "caution": "The crystal's structure or ground state is in some doubt; see the notes after the results.", "structure": {"cell": {"a": 10.09}, "sites": [["Ag", "4a", 0, 0, 0], ["Al", "4c", 0.25, 0.25, 0.25], ["Cr", "16e", 0.628, 0.628, 0.628], ["S", "16e", 0.3816, 0.3816, 0.3816], ["S", "16e", 0.8607, 0.8607, 0.8607]], "relaxed_in": "r²SCAN", "starting_structure": "a calculated one from the Materials Project"}, "values": {"has_imaginary_modes": false, "highest_frequency_cm-1": 423, "optical_frequencies_at_gamma_cm-1": [94, 94, 95, 132, 132, 132, 171, 171, 179, 194, 200, 225, 225, 225, 242, 242, 243, 243, 248, 292, 298, 298, 300, 312, 312, 313, 315, 315, 335, 335, 338, 370, 381, 381, 384, 397, 398, 398, 403], "highest_longitudinal_frequency_at_gamma_cm-1": 416, "frequencies_at_zone_boundary_cm-1": {"L": [62, 62, 91, 96, 96, 122, 123, 126, 158, 168, 171, 190, 196, 197, 200, 234, 236, 238, 248, 250, 255, 256, 273, 280, 281, 306, 310, 310, 319, 319, 321, 333, 334, 338, 362, 372, 372, 391, 395, 395, 399, 422], "X": [66, 68, 96, 112, 115, 128, 134, 138, 152, 175, 178, 181, 182, 211, 219, 221, 222, 223, 234, 245, 263, 263, 275, 280, 283, 309, 310, 311, 316, 316, 319, 338, 342, 345, 358, 372, 373, 379, 390, 390, 394, 423]}, "dispersion_cm-1": {"(ζ, 0, 0)": {"ζ = 0": [0, 0, 0, 94, 95, 95, 131, 131, 132, 171, 171, 179, 194, 200, 225, 225, 225, 242, 242, 243, 245, 248, 292, 298, 300, 304, 312, 312, 313, 315, 315, 335, 338, 341, 370, 381, 382, 384, 397, 398, 403, 416], "ζ = 1/2*": [48, 52, 83, 98, 99, 107, 132, 134, 141, 162, 172, 176, 190, 207, 231, 232, 233, 233, 242, 244, 245, 246, 280, 289, 291, 309, 311, 313, 315, 316, 317, 337, 337, 338, 365, 378, 379, 382, 394, 396, 398, 420], "ζ = 1": [66, 68, 96, 112, 115, 128, 134, 138, 152, 175, 178, 181, 182, 211, 219, 221, 222, 223, 234, 245, 263, 263, 275, 280, 283, 309, 310, 311, 316, 316, 319, 338, 342, 345, 358, 372, 373, 379, 390, 390, 394, 423]}, "(ζ, ζ, 0)": {"ζ = 0": [0, 0, 0, 94, 95, 95, 131, 131, 132, 171, 171, 179, 194, 200, 225, 225, 225, 242, 242, 243, 245, 248, 292, 298, 300, 304, 312, 312, 313, 315, 315, 335, 338, 341, 370, 381, 382, 384, 397, 398, 403, 416], "ζ = 1/2*": [58, 66, 89, 96, 103, 123, 131, 133, 146, 161, 163, 191, 194, 204, 213, 231, 232, 236, 242, 248, 249, 258, 275, 279, 290, 306, 311, 312, 315, 319, 320, 333, 337, 339, 361, 371, 377, 386, 394, 396, 396, 419], "ζ = 1": [66, 66, 95, 113, 113, 128, 128, 134, 148, 175, 175, 181, 182, 214, 218, 218, 230, 233, 234, 244, 265, 265, 274, 280, 280, 310, 310, 310, 314, 314, 320, 337, 337, 343, 358, 371, 371, 379, 391, 393, 393, 421]}, "(ζ, ζ, ζ)": {"ζ = 0": [0, 0, 0, 94, 95, 95, 131, 131, 132, 171, 171, 179, 194, 200, 225, 225, 225, 242, 242, 243, 244, 249, 292, 298, 300, 304, 312, 312, 313, 315, 315, 335, 337, 342, 370, 381, 381, 384, 397, 398, 403, 416], "ζ = 1/4*": [40, 41, 77, 95, 95, 109, 127, 131, 134, 165, 169, 182, 196, 200, 230, 230, 234, 235, 239, 241, 251, 253, 281, 289, 290, 309, 312, 312, 313, 318, 318, 334, 336, 338, 366, 376, 377, 388, 396, 396, 400, 419], "ζ = 1/2": [62, 62, 91, 96, 96, 122, 123, 126, 158, 168, 171, 190, 196, 197, 200, 234, 236, 238, 248, 250, 255, 256, 273, 280, 281, 306, 310, 310, 319, 319, 321, 333, 334, 338, 362, 372, 372, 391, 395, 395, 399, 422]}}, "density_of_states": {"bin_width_cm-1": 25, "percent_of_modes": [0, 1, 4, 4, 4, 8, 4, 6, 5, 12, 6, 5, 14, 7, 6, 11, 3]}, "mean_frequency_cm-1": 253, "mean_frequency_by_element_cm-1": {"Ag": 100, "Al": 306, "Cr": 232, "S": 275}, "debye_temperature_of_the_mean_frequency_K": 484, "widest_gap_cm-1": 13, "branch_groups": [{"branches": 22, "range_cm-1": [0, 265], "kinetic_energy_percent": {"S": 49, "Cr": 32, "Ag": 13}}, {"branches": 9, "range_cm-1": [272, 321], "kinetic_energy_percent": {"S": 64, "Cr": 33}}, {"branches": 3, "range_cm-1": [333, 346], "kinetic_energy_percent": {"S": 65, "Cr": 34}}, {"branches": 7, "range_cm-1": [355, 403], "kinetic_energy_percent": {"S": 71, "Al": 15, "Cr": 13}}, {"branches": 1, "range_cm-1": [416, 423], "kinetic_energy_percent": {"S": 51, "Al": 46}}], "zero_point_energy_meV_per_atom": 47.0, "vibrational_free_energy_meV_per_atom": {"50 K": 47, "100 K": 45, "200 K": 33, "298 K": 12, "600 K": -92, "1000 K": -288}, "vibrational_entropy_J_per_K_mol_atoms": {"50 K": 1.6, "100 K": 6.1, "200 K": 16.3, "298 K": 24.4, "600 K": 40.6, "1000 K": 53.1}, "isochoric_heat_capacity_J_per_K_mol_atoms": {"50 K": 3.5, "100 K": 10.3, "200 K": 18.7, "298 K": 21.8, "600 K": 24.1, "1000 K": 24.6}, "isochoric_specific_heat_at_298_K_J_per_g_K": 0.508, "mean_on_site_force_constant_N_per_m": {"Ag": 84, "Al": 167, "Cr": 190, "S": 158}, "rms_displacement_along_one_axis_at_298_K_Å": {"Ag": 0.104, "Al": 0.081, "Cr": 0.078, "S": 0.082}, "rms_displacement_along_one_axis_at_0_K_Å": {"Ag": 0.043, "Al": 0.05, "Cr": 0.042, "S": 0.048}}, "ground_state": {"method": "r²SCAN", "program": "dft", "energy_above_hull_meV_per_atom": 0, "magnetic_order": "antiferromagnetic"}, "notes_on_the_results": {"notes": ["The zone's boundary is listed only where a wave doubles the cell. The softest mode there has 48% of its kinetic energy on Ag, 27% on S and 25% on Cr, and moves the atoms mostly across the wavevector. Ag moves furthest.", "The forces are those of its calculated antiferromagnetic order at 0 K.", "The remaining notes are on the crystal's structure and ground state.", "In its magnetic order, a distortion strains the crystal by up to 0.2%, which is averaged out in the structure that is given.", "Without a U, the gap in r²SCAN of a compound with moments on an open d shell can be several times too narrow."]}, "run_times": {"this_property": ["r²SCAN single point, 60 runs (spin-polarised): from 33 s (28 atoms, 64 k-points) to 3.2 min (56 atoms, 32 k-points) on 16 vCPUs (AMD EPYC), summing to 1.8 h.", "PBEsol+U single point, 2 runs (28 atoms, spin-polarised): 41 s (36 k-points) and 68 s (72 k-points) on 4 vCPUs (AMD EPYC).", "PBEsol+U relaxation (28 atoms, 36 k-points, spin-polarised, 5 steps): 26 s on 16 vCPUs (AMD EPYC).", "PBEsol+U single point with band energies, 2 runs (28 atoms, 72 k-points, spin-polarised): 27 s (bands at 6 k-points) and 45 s (bands at 29 k-points) on 16 vCPUs (AMD EPYC).", "PBEsol+U DFPT permittivity and Born charges with their ground state (28 atoms, 75 k-points, 384-point k-mesh for the field's response in a reduced basis, spin-polarised): 6.7 min on 32 vCPUs (AMD EPYC).", "phonopy, phonon spectrum and thermal properties from given force constants (14 atoms): 5 s on 4 vCPUs (AMD EPYC).", "phonopy, phonon density of states from given force constants (14 atoms): 3 s on 4 vCPUs (AMD EPYC).", "phonopy, phonon dispersion from given force constants (14 atoms): 2 s on 4 vCPUs (AMD EPYC).", "Together these used 32 vCPU-hours."]}}